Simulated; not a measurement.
{"formula": "CaBi2O5", "space_group": "Cmcm", "property": "phonon spectrum", "method": {"name": "harmonic phonons by finite displacements in r²SCAN", "program": "Our DFT code for the forces and phonopy 4.13 for the interpolation, with our own scripts for the force constants and sums", "known_error": "In our tests of r²SCAN, 11 of 136 crystals with a measured structure had an imaginary mode, and in 7 crystals whose lowest mode was at 20i to 73i cm⁻¹, VASP's lay within 9 cm⁻¹ of it."}, "notes": ["The force constants are from frozen waves at 14 distinct wavevectors, on a superlattice that is at least 17 Å across.", "The k-mesh stands for a supercell 44 Å across, and not the 48 or more that we aim at in a metal, to keep within our limits on one calculation's memory and time.", "The electrons are smeared by 0.15 eV, which weakens any anomaly that comes from the Fermi surface.", "The zone's boundary is listed only where a wave doubles the cell.", "In a metal an imaginary mode can depend on the functional: in our test on a compound without moments, one of about 70i cm⁻¹ in r²SCAN was a real 75 in PBEsol.", "The k-points can move a metal's low modes far: in our tests a denser mesh raised one by half in one metal, and made a large imaginary one real in another.", "The dispersion's lines are in the reciprocal axes of the conventional cell, and run from Γ up to the wave that doubles the primitive cell. A point with * is interpolated, which is least sure for the lowest branches, and can make a real mode imaginary.", "A negative frequency is an imaginary one.", "Wavevectors q are in the reciprocal axes of the conventional cell. After ≡ comes the shortest equivalent one.", "The vibrations are calculated without spin–orbit coupling, which can shift them with such heavy atoms."], "caution": "Some of these results are doubtful; see the notes after them.", "structure": {"cell": {"a": 4.268, "b": 11.043, "c": 11.552}, "sites": [["Ca", "4c", 0, 0.194, 0.25], ["Bi", "8f", 0, 0.1346, 0.5679], ["O", "4c", 0, 0.7906, 0.25], ["O", "8f", 0, 0.0527, 0.1064], ["O", "8f", 0, 0.316, 0.0679]], "relaxed_in": "r²SCAN", "starting_structure": "a calculated one from the Alexandria database"}, "values": {"has_imaginary_modes": true, "most_imaginary_frequency_cm-1": -515, "most_imaginary_at": "q = (1/2, 0, 0)", "highest_frequency_cm-1": 573, "optical_frequencies_at_gamma_cm-1": [33, 55, 61, 74, 93, 97, 107, 119, 126, 137, 143, 157, 161, 162, 175, 185, 194, 200, 208, 230, 231, 234, 247, 258, 258, 281, 283, 290, 304, 313, 328, 337, 341, 342, 347, 383, 389, 405, 406, 420, 431, 499, 541, 545, 572], "frequencies_at_zone_boundary_cm-1": {"q = (1/2, 1/2, 0)": [-514, -308, -63, 59, 69, 75, 79, 80, 105, 107, 110, 126, 141, 142, 150, 158, 172, 172, 174, 180, 205, 223, 230, 235, 238, 242, 247, 253, 253, 256, 259, 264, 277, 303, 311, 318, 353, 353, 377, 385, 407, 418, 423, 425, 500, 527, 541, 562], "q = (1/2, 1/2, 1/2)": [-423, -423, 43, 43, 67, 67, 89, 89, 98, 98, 115, 115, 150, 150, 157, 157, 165, 165, 182, 182, 207, 207, 231, 231, 237, 237, 246, 246, 255, 255, 269, 269, 290, 290, 308, 308, 365, 365, 377, 377, 397, 397, 434, 434, 510, 510, 554, 554], "q = (0, 0, 1/2)": [33, 33, 38, 38, 63, 63, 87, 87, 97, 97, 139, 139, 140, 140, 159, 159, 166, 166, 183, 183, 197, 197, 225, 225, 236, 236, 258, 258, 279, 279, 306, 306, 311, 311, 341, 341, 342, 342, 393, 393, 403, 403, 427, 427, 514, 514, 565, 565], "q = (1, 0, 0) ≡ (0, 1, 0)": [37, 38, 58, 63, 65, 78, 80, 81, 84, 104, 106, 131, 134, 139, 148, 154, 161, 161, 169, 191, 197, 205, 214, 216, 236, 250, 253, 257, 258, 285, 294, 322, 332, 335, 342, 345, 346, 349, 379, 390, 401, 414, 423, 434, 501, 529, 546, 573], "q = (1, 0, 1/2) ≡ (0, 1, 1/2)": [47, 47, 61, 61, 74, 74, 80, 80, 93, 93, 136, 136, 136, 136, 151, 151, 155, 155, 161, 161, 202, 202, 210, 210, 245, 245, 251, 251, 284, 284, 305, 305, 327, 327, 340, 340, 346, 346, 390, 390, 408, 408, 430, 430, 512, 512, 563, 563]}, "dispersion_cm-1": {"(ζ, 0, 0)": {"ζ = 0": [0, 0, 0, 33, 55, 61, 74, 93, 97, 107, 119, 126, 137, 143, 157, 161, 162, 175, 185, 194, 200, 208, 230, 231, 234, 247, 258, 258, 281, 283, 290, 304, 313, 328, 337, 341, 342, 347, 383, 389, 405, 406, 420, 431, 499, 541, 545, 572], "ζ = 1/2": [-515, -305, -82, 68, 69, 78, 79, 80, 103, 104, 108, 135, 138, 141, 143, 159, 159, 170, 189, 203, 205, 219, 223, 227, 234, 244, 249, 252, 253, 254, 260, 269, 280, 304, 306, 316, 353, 355, 378, 383, 407, 418, 423, 425, 500, 527, 541, 562], "ζ = 1": [37, 38, 58, 63, 65, 78, 80, 81, 84, 104, 106, 131, 134, 139, 148, 154, 161, 161, 169, 191, 197, 205, 214, 216, 236, 250, 253, 257, 258, 285, 294, 322, 332, 335, 342, 345, 346, 349, 379, 390, 401, 414, 423, 434, 501, 529, 546, 573]}, "(0, ζ, 0)": {"ζ = 0": [0, 0, 0, 33, 55, 61, 74, 93, 97, 107, 119, 126, 137, 143, 157, 161, 162, 175, 185, 194, 200, 208, 230, 231, 234, 247, 258, 258, 281, 283, 290, 304, 313, 328, 337, 341, 342, 347, 383, 389, 405, 406, 420, 431, 499, 541, 545, 572], "ζ = 1/2": [23, 26, 39, 58, 65, 69, 70, 82, 87, 103, 115, 137, 138, 141, 146, 156, 165, 167, 172, 196, 203, 209, 220, 223, 243, 243, 253, 254, 271, 284, 297, 306, 330, 331, 336, 343, 346, 347, 381, 389, 403, 410, 422, 433, 500, 536, 546, 572], "ζ = 1": [37, 38, 58, 63, 65, 78, 80, 81, 84, 104, 106, 131, 134, 139, 148, 154, 161, 161, 169, 191, 197, 205, 214, 216, 236, 250, 253, 257, 258, 285, 294, 322, 332, 335, 342, 345, 346, 349, 379, 390, 401, 414, 423, 434, 501, 529, 546, 573]}, "(0, 0, ζ)": {"ζ = 0": [0, 0, 0, 33, 55, 61, 74, 93, 97, 107, 119, 126, 137, 143, 157, 161, 162, 175, 185, 194, 200, 208, 230, 231, 234, 247, 258, 258, 281, 283, 290, 304, 313, 328, 337, 341, 342, 347, 383, 389, 405, 406, 420, 431, 499, 541, 545, 572], "ζ = 1/4*": [17, 20, 35, 48, 54, 60, 80, 91, 93, 105, 130, 130, 138, 142, 157, 158, 160, 173, 182, 195, 199, 211, 214, 230, 233, 247, 251, 267, 276, 280, 300, 305, 311, 320, 338, 341, 343, 345, 386, 394, 401, 407, 423, 430, 503, 528, 556, 570], "ζ = 1/2": [33, 33, 38, 38, 63, 63, 87, 87, 97, 97, 139, 139, 140, 140, 159, 159, 166, 166, 183, 183, 197, 197, 225, 225, 236, 236, 258, 258, 279, 279, 306, 306, 311, 311, 341, 341, 342, 342, 393, 393, 403, 403, 427, 427, 514, 514, 565, 565]}}, "density_of_states": {"bin_width_cm-1": 40, "percent_of_modes": [1, 8, 10, 11, 9, 10, 13, 7, 5, 8, 6, 0, 3, 4, 2], "percent_imaginary": 3.3}, "mean_frequency_cm-1": null, "zero_point_energy_meV_per_atom": null, "vibrational_entropy_J_per_K_mol_atoms": null, "isochoric_heat_capacity_J_per_K_mol_atoms": null}, "ground_state": {"method": "r²SCAN", "program": "our DFT code", "energy_above_hull_meV_per_atom": 84, "magnetic_order": "none"}, "notes_on_the_results": {"notes": ["The imaginary modes weren't calculated again with more k-points, although too few can make one where the bands are steep.", "There are imaginary modes at 8 of the 14 wavevectors that were calculated. The lowest calculated mode is 515i cm⁻¹ at q = (1/2, 0, 0). It has 100% of its kinetic energy on O. O moves furthest. So the crystal, as calculated, would distort at 0 K.", "The sums over the modes don't count as values, since they need every mode to be real. With every imaginary mode, which is 3.3% of all, taken as a real one of the same size, the sums over the zone give a mean frequency of 248 cm⁻¹, a zero-point energy of 46.2 meV per atom, and at 298 K an entropy of 27.0 and a heat capacity of 21.6 J/(K·mol of atoms). The lowest gap in the spectrum runs from 434 to 499 cm⁻¹.", "It's calculated as a metal, without LO–TO splitting, so if the real crystal has a gap, the top of each band of modes may be too low.", "The remaining notes are on the crystal's structure and ground state.", "Another structure of this formula, one from the Materials Project in space group Pbca, lies 76 meV per atom below the crystal.", "By the formula's charges, its Bi has a partly filled s shell, so in the real crystal those ions may split into two valences and open a gap. In our tests BaBiO₃, SrBiO₃ and BiO₂ were metals with one Bi site, but had gaps in lower forms with two."]}, "run_times": {"this_property": ["Our DFT code, r²SCAN single point, 145 runs: from 17 s (16 atoms, 320 k-points) to 9.6 min (64 atoms, 80 k-points) on 16 vCPUs, summing to 7.1 h.", "phonopy, phonon spectrum and thermal properties from given force constants (16 atoms): 3 s on 4 vCPUs (AMD EPYC).", "phonopy, phonon density of states from given force constants (16 atoms): 3 s on 4 vCPUs (AMD EPYC).", "phonopy, phonon dispersion from given force constants (16 atoms): 2 s on 4 vCPUs (AMD EPYC).", "Together these used 114 vCPU-hours."]}}